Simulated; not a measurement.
{"formula": "K2AgTaS4", "space_group": "Fddd", "property": "Seebeck coefficient against doping and temperature", "of": {"carriers": "electrons"}, "method": {"name": "Boltzmann equation at a constant relaxation time, on r²SCAN's bands with spin–orbit coupling and without rVV10", "program": "The DFT code and BoltzTraP2 26.3.1", "known_error": "In our only tests with gaps over 1 eV in r²SCAN, on three oxides and TiCoSb, whose gaps reach 2.2 eV, it fell short of all 14 measured coefficients, typically by a third. Our checks add no k-points between the lines that a note describes, so a value can occasionally be off by several times what they show, above all where many bands cross near an edge, as in a supercell."}, "notes": ["Each mass is that of one parabolic band with as many electrons and the same conductivity or Seebeck coefficient.", "The values without an axis are for grains of all orientations side by side.", "While one sign of carrier conducts, the coefficient depends on how the relaxation time changes with energy, and not on its length. The second set of values has scattering in proportion to the density of states, which in doped crystals missed measurements by more, nearly always falling short, and sometimes had the wrong sign.", "The highest power factor is sought among the dopings of 10¹⁷ to 10²¹ per cm³ that give the coefficient the carriers' own sign, and leave the Fermi level within 0.5 eV of the gap.", "Doping only moves the Fermi level in the static crystal's bands, which is crude at 10²¹ per cm³. Phonon drag and polarons are left out, and whether the crystal can be so doped or so heated isn't calculated.", "The remaining notes are on the crystal's structure and ground state.", "r²SCAN+rVV10 puts Cu's and Ag's filled d levels too high, so such a compound's gap is typically 0.6 to 1.1 eV too narrow, and can close."], "structure": {"origin_choice": 2, "cell": {"a": 5.907, "b": 13.071, "c": 22.381}, "sites": [["K", "16g", 0.125, 0.125, 0.4434], ["Ag", "8a", 0.125, 0.125, 0.125], ["Ta", "8b", 0.125, 0.125, 0.625], ["S", "32h", 0.0889, 0.2704, 0.9343]], "relaxed_in": "r²SCAN+rVV10", "starting_structure": "a measured one from the Crystallography Open Database"}, "values": {"net_doping_per_cm3": [1e+18, 1e+19, 1e+20, 1e+21], "seebeck_coefficient_microvolt_per_K": {"300 K": [-645, -448, -256, -97], "600 K": [-731, -533, -336, -144], "900 K": [-772, -573, -375, -179]}, "seebeck_coefficient_with_scattering_by_density_of_states_microvolt_per_K": {"300 K": [-567, -369, -177, -33], "600 K": [-670, -472, -275, -96], "900 K": [-727, -529, -332, -143]}, "seebeck_coefficient_by_axis_microvolt_per_K": {"a": {"300 K": [-669, -472, -280, -110], "600 K": [-741, -543, -345, -148], "900 K": [-775, -577, -378, -180]}, "b": {"300 K": [-628, -430, -240, -103], "600 K": [-744, -545, -349, -170], "900 K": [-796, -598, -400, -209]}, "c": {"300 K": [-624, -426, -233, -66], "600 K": [-705, -507, -309, -118], "900 K": [-744, -546, -347, -150]}}, "conductivity_over_relaxation_time_1e18_per_ohm_m_s": {"300 K": [0.011, 0.11, 1.0, 7.4], "600 K": [0.0065, 0.065, 0.64, 5.2], "900 K": [0.0046, 0.046, 0.45, 3.9]}, "conductivity_over_relaxation_time_by_axis_1e18_per_ohm_m_s": {"a": {"300 K": [0.015, 0.15, 1.5, 12], "600 K": [0.01, 0.1, 0.99, 8.5], "900 K": [0.0073, 0.073, 0.72, 6.3]}, "b": {"300 K": [0.0065, 0.065, 0.6, 3.7], "600 K": [0.0037, 0.037, 0.36, 3.0], "900 K": [0.0029, 0.029, 0.28, 2.6]}, "c": {"300 K": [0.012, 0.12, 1.1, 6.2], "600 K": [0.0057, 0.057, 0.55, 4.0], "900 K": [0.0035, 0.035, 0.34, 2.8]}}, "fermi_level_above_the_conduction_band_bottom_eV": {"300 K": [-0.13, -0.07, -0.01, 0.08], "600 K": [-0.33, -0.21, -0.09, 0.04], "900 K": [-0.56, -0.38, -0.2, 0.0]}, "conductivity_mass_in_electron_masses": {"300 K": [2.5, 2.6, 2.7, 3.8], "600 K": [4.3, 4.3, 4.4, 5.5], "900 K": [6.2, 6.2, 6.3, 7.3]}, "seebeck_mass_in_electron_masses": {"300 K": [3.2, 3.2, 3.3, 3.5], "600 K": [3.2, 3.2, 3.1, 2.9], "900 K": [2.9, 2.9, 2.9, 2.7]}, "highest_power_factor_over_relaxation_time_1e10_W_per_m_K2_s": {"300 K": 8.8, "600 K": 12, "900 K": 13}, "doping_at_that_power_factor_per_cm3": {"300 K": 4e+20, "600 K": 6e+20, "900 K": 8e+20}, "seebeck_coefficient_at_that_power_factor_microvolt_per_K": {"300 K": -158, "600 K": -188, "900 K": -195}, "gap_of_these_bands_eV": 2.73}, "ground_state": {"method": "r²SCAN+rVV10", "program": "dft", "energy_above_hull_meV_per_atom": 0, "magnetic_order": "none"}, "notes_on_the_results": {"notes": ["The bands have a gap of 2.73 eV, against a gap of 2.75 eV without spin–orbit coupling.", "Within 0.3 eV of their bottom, the conduction bands have minima at a point near k = (0.49, 0.01, 0.01) (2 valleys), at Γ (one valley, 0.07 eV higher), at the zone-boundary point k = (0, 0, 1) (one valley, 0.10 eV higher) and at the zone-boundary point k = (0, 1, 0) (one valley, 0.15 eV higher). Here k is in the reciprocal axes of the conventional cell. Valleys with a barrier of under 15 meV between them count as one. Where two bands cross, the interpolation can make the crossing look like a valley.", "The sums count the calculated bands' states within 1.2 eV of the band edges, with BoltzTraP2's limit on the Fermi function's argument (fd._FD_XMAX) set to 60. For the second set, our script finds the mean squared velocity at each energy in bins of 0.005 meV, on up to eight randomly shifted k-meshes.", "BoltzTraP2 interpolated the bands from 419 k-points that symmetry leaves distinct, and misses further points near the edges by about 1 meV. The crystal's lattice planes lie up to 11.2 Å apart, so each k-point near a band edge was put on a line of 16 across the zone, at right angles to those planes. As a check, the sums were repeated with lines of half as many, and with a Fourier series that is smoother from one line to the next, each time with other random shifts. That changes the given tables of Seebeck coefficients and conductivities by 3% or less, with a coefficient's size taken as at least 86 μV/K and at most 500."]}, "run_times": {"this_property": ["r²SCAN single point, 2 runs (16 atoms): 13 s (20 k-points) and 31 s (120 k-points) on 4 vCPUs (AMD EPYC).", "r²SCAN single point with band energies, 2 runs (16 atoms, 20 k-points): 11 s (bands at 40 k-points) and 13 s (bands at 42 k-points) on 16 vCPUs (AMD EPYC).", "r²SCAN single point with band energies (16 atoms, 20 k-points, bands at 25 k-points): 18 s on 4 vCPUs (AMD EPYC).", "r²SCAN+SOC single point with band energies, 2 runs (16 atoms, 20 k-points): 16 s (bands at 32 k-points) and 79 s (bands at 97 k-points) on 16 vCPUs.", "r²SCAN+SOC single point with band energies, 2 runs (16 atoms, 20 k-points, bands at 160 k-points): 65 s to 3.2 min each on 16 vCPUs (Intel Xeon).", "BoltzTraP2, band interpolation and Boltzmann transport, 3 runs (16 atoms, 16 bands): from 17 s (233 irreducible k-points) to 22 s (419 irreducible k-points) on 4 vCPUs (AMD EPYC), summing to 60 s.", "BoltzTraP2, band interpolation and search for valleys (16 atoms, 16 bands, 105 irreducible k-points): 3 s on 4 vCPUs (AMD EPYC).", "Together these used 1.8 vCPU-hours."]}}